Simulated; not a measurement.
{"material": "Au(001) on Li₂O(111) (antifluorite structure)", "family": "metal films on oxides and halides", "design": {"metal": "Au(001)", "substrate": "Li2O(111)"}, "interface": "Au(001) on Li₂O(111) (antifluorite structure)", "metal_structure": "fcc", "model": "A clean film on a clean face, at 0 K. It is strained to a common cell with at least six of its atoms to a layer, and never to a smaller one or a multiple of that, even where the two lattices match, so it usually meets the face at many different sites. The work of adhesion is the work to part them, or twice the metal's surface energy if that is less. The contact angle follows from it by the Young–Dupré equation.", "method": "r²SCAN+rVV10 with PAW at 450 eV, in the DFT code. The learned potential PET-MAD searched for the face's reconstruction and the film's placing, and DFT relaxed the lowest that it found, with the ceramic's lower half held and the film's outer layers rigid. There is no dipole correction. Each material's crystal and surface energy, and an insulator's band edges, were calculated once beforehand, and aren't among this design's timed runs.", "check_against_measurements": {"summary": "The work of adhesion was compared with published wetting, mostly read at second hand (Harding 1970, Ogino 1973, Li 1992, Gladkikh 2015, and others). Nearly all is of liquid drops, whose works were divided by 0.78, the median ratio of the liquids' measured tensions to the calculated surface energies. On 46 pairs, changes were 0.73 J/m² off, against 0.84 for predicting none, but changes of substrate alone were no better than predicting none, and Fe, Co and Ni on silica came out about 1 J/m² too low. So the least change is supported only for a change of metal. A single contact angle, fitted to all pairs, does better, at 0.60. Pairs that reacted in the laboratory were left out, though some are allowed here, such as Ti on MgO. The angle was not scored, and the height and the barrier are unchecked. Three pairs that were found later, on Y₂O₃ and BaTiO₃, were missed by 0.4 to 0.6 J/m², and leave those figures nearly as they are. Only 16 of the listed crystals were compared, so the rest are unchecked, as are films of Sb, Bi and compounds.", "properties": {"work of adhesion": {"bar": "missed, with an error in a change of 0.73 J/m² where at most 0.45 was allowed, and 73% of signs right where 80% were needed", "least_change_taken_as_resolved": "0.8 J/m²"}}, "failed": {"a work of adhesion's change between two substrates": "an error in a change of 0.68 J/m², against a bar of 0.45 and 0.60 for predicting no change"}}, "known_limit": "The work to part is the strained film's, while the metal's surface energy is the unstrained one. The contact angle, the cap on the work of adhesion and any interface energy therefore mix the two, and may be biased where the strain changes the film's area by over 5%, as it does in this cell. The size of that bias wasn't calculated.", "work_of_adhesion_J_per_m2": 0.79, "work_to_part_J_per_m2": 0.79, "work_to_part_before_sides_relax_J_per_m2": 0.82, "work_to_part_by_PET_MAD_J_per_m2": 0.44, "given_back_as_sides_relax_J_per_m2": {"film": 0.01, "ceramic": 0.03}, "contact_angle_degrees": 116, "metal_surface_energy_J_per_m2": 1.39, "ceramic_surface_energy_mean_of_both_faces_J_per_m2": 0.76, "first_layer_above_highest_ceramic_atom_angstrom": 2.32, "first_layer_to_nearest_ceramic_atom": {"Au–Li": {"least_angstrom": 2.74, "mean_angstrom": 2.8, "film_atoms": 8, "film_atoms_near_the_least": 8, "near_means_within_angstrom": 0.35}, "Au–O": {"least_angstrom": 3.0, "mean_angstrom": 3.19, "film_atoms": 8, "film_atoms_near_the_least": 6, "near_means_within_angstrom": 0.35}}, "in_the_top_angstrom_of_a_cell_of_the_bare_face": "1 Li and 1 O", "area_angstrom2": 63.1, "film_principal_strains": [-0.0265, -0.0365], "angle_as_laid_between_film_shortest_in_plane_bond_and_face_shortest_repeat_degrees": 0.0, "k_mesh": [5, 2, 1], "electron_barrier_with_HSE06_edges_eV": 5.12, "ceramic_HSE06_gap_on_its_mesh_eV": 6.67, "barrier_range_over_the_middle_atoms_eV": 0.15, "barrier_definition": "The bulk's HSE06 conduction edge, lined up on the electrostatic potential at the slab's middle atoms, less the slab's r²SCAN+rVV10 Fermi level. The range is the span of those atoms' line-ups. That span is between single sites of a thin, relaxed slab, and isn't the mean's error. In 173 test designs the innermost atoms alone moved the mean by at most about 0.25 eV.", "bulk_HSE06_and_r2SCAN_edges_seconds_on_16_CPUs": 6, "structure_relaxed_by_PET_MAD": {"cell_angstrom": [[4.839, 2.794, 0.0], [-8.064, 8.381, 0.0], [0.0, 0.0, 29.136]], "elements": ["Li", "Li", "Li", "Li", "Li", "Li", "Li", "O", "O", "O", "O", "O", "O", "O", "Li", "Li", "Li", "Li", "Li", "Li", "Li", "Li", "Li", "Li", "Li", "Li", "Li", "Li", "O", "O", "O", "O", "O", "O", "O", "Li", "Li", "Li", "Li", "Li", "Li", "Li", "Li", "Li", "Li", "Li", "Li", "Li", "Li", "O", "O", "O", "O", "O", "O", "O", "Li", "Li", "Li", "Li", "Li", "Li", "Li", "Li", "Li", "Li", "Li", "Li", "Li", "Li", "O", "O", "O", "O", "O", "O", "O", "Li", "Li", "Li", "Li", "Li", "Li", "Li", "Au", "Au", "Au", "Au", "Au", "Au", "Au", "Au", "Au", "Au", "Au", "Au", "Au", "Au", "Au", "Au", "Au", "Au", "Au", "Au", "Au", "Au", "Au", "Au", "Au", "Au", "Au", "Au", "Au", "Au", "Au", "Au"], "positions_angstrom": [[-6.456, 7.446, 5.5], [-0.005, 7.446, 5.5], [-3.231, 7.446, 5.5], [1.608, 4.652, 5.5], [-1.618, 4.652, 5.5], [-4.844, 10.239, 5.5], [-0.005, 1.859, 5.5], [-3.229, 9.308, 6.133], [-1.616, 6.515, 6.133], [-4.842, 6.515, 6.133], [-0.004, 3.721, 6.133], [-3.229, 3.721, 6.133], [-6.455, 9.308, 6.133], [3.222, 3.721, 6.133], [-4.843, 8.378, 6.797], [-3.23, 5.585, 6.797], [-1.618, 8.378, 6.797], [-1.618, 2.791, 6.797], [-0.005, 5.585, 6.797], [4.834, 2.791, 6.797], [1.608, 2.791, 6.797], [-3.226, 9.31, 8.118], [-1.613, 6.516, 8.118], [-4.839, 6.516, 8.118], [-0.0, 3.723, 8.118], [-3.226, 3.723, 8.118], [-6.452, 9.31, 8.118], [3.226, 3.723, 8.118], [-4.837, 8.381, 8.782], [-3.224, 5.588, 8.782], [-1.611, 8.381, 8.782], [-1.611, 2.794, 8.782], [0.002, 5.588, 8.782], [-8.062, 8.381, 8.782], [1.615, 2.794, 8.782], [-6.451, 7.45, 9.442], [0.0, 7.45, 9.442], [-3.226, 7.45, 9.442], [1.613, 4.656, 9.442], [-1.613, 4.656, 9.442], [3.226, 1.862, 9.442], [0.0, 1.862, 9.442], [-4.84, 8.381, 10.77], [-3.227, 5.588, 10.77], [-1.614, 8.38, 10.77], [-1.614, 2.793, 10.77], [-0.001, 5.587, 10.77], [-0.001, -0.001, 10.77], [1.611, 2.793, 10.77], [-6.451, 7.451, 11.414], [-0.0, 7.451, 11.414], [-3.224, 7.449, 11.414], [1.612, 4.656, 11.413], [-1.61, 4.656, 11.415], [-4.838, 10.242, 11.413], [0.002, 1.864, 11.416], [-3.225, 9.311, 12.085], [-1.612, 6.516, 12.087], [-4.842, 6.522, 12.086], [-0.003, 3.724, 12.088], [-3.227, 3.727, 12.085], [1.61, 0.931, 12.087], [3.226, 3.725, 12.084], [-6.448, 7.447, 13.445], [0.004, 7.445, 13.435], [-3.229, 7.458, 13.436], [1.611, 4.653, 13.432], [-1.615, 4.663, 13.446], [3.221, 1.865, 13.433], [0.003, 1.865, 13.445], [-3.224, 9.307, 14.051], [-1.609, 6.515, 14.062], [-4.841, 6.525, 14.059], [0.002, 3.724, 14.071], [-3.229, 3.729, 14.049], [1.612, 0.935, 14.07], [3.224, 3.723, 14.044], [-4.837, 8.4, 14.782], [-3.236, 5.609, 14.76], [-1.601, 8.367, 14.763], [-1.623, 2.795, 14.74], [0.015, 5.585, 14.786], [-0.005, -0.007, 14.745], [1.624, 2.805, 14.795], [-0.616, 9.681, 17.195], [-2.028, 12.136, 17.176], [-3.447, 14.595, 17.174], [-4.87, 17.049, 17.192], [1.779, 11.113, 17.21], [0.371, 13.548, 17.231], [-5.87, 13.183, 17.235], [-7.275, 15.616, 17.215], [-1.127, 7.786, 19.387], [-2.533, 10.232, 19.382], [-3.941, 12.676, 19.381], [-5.353, 15.118, 19.382], [1.296, 9.179, 19.386], [-0.119, 11.621, 19.391], [-1.534, 14.065, 19.394], [-2.945, 16.512, 19.392], [-0.612, 9.709, 21.586], [-2.024, 12.153, 21.586], [-3.435, 14.598, 21.586], [-4.846, 17.042, 21.586], [1.807, 11.106, 21.586], [0.396, 13.55, 21.586], [-5.854, 13.201, 21.586], [-7.266, 15.645, 21.586], [-1.116, 7.788, 23.636], [-2.528, 10.233, 23.636], [-3.939, 12.677, 23.636], [-5.35, 15.122, 23.636], [1.303, 9.185, 23.636], [-0.108, 11.63, 23.636], [-1.52, 14.074, 23.636], [-2.931, 16.518, 23.636]]}, "structure_relaxed_by_DFT": {"cell_angstrom": [[4.839, 2.794, 0.0], [-8.064, 8.381, 0.0], [0.0, 0.0, 29.136]], "elements": ["Li", "Li", "Li", "Li", "Li", "Li", "Li", "O", "O", "O", "O", "O", "O", "O", "Li", "Li", "Li", "Li", "Li", "Li", "Li", "Li", "Li", "Li", "Li", "Li", "Li", "Li", "O", "O", "O", "O", "O", "O", "O", "Li", "Li", "Li", "Li", "Li", "Li", "Li", "Li", "Li", "Li", "Li", "Li", "Li", "Li", "O", "O", "O", "O", "O", "O", "O", "Li", "Li", "Li", "Li", "Li", "Li", "Li", "Li", "Li", "Li", "Li", "Li", "Li", "Li", "O", "O", "O", "O", "O", "O", "O", "Li", "Li", "Li", "Li", "Li", "Li", "Li", "Au", "Au", "Au", "Au", "Au", "Au", "Au", "Au", "Au", "Au", "Au", "Au", "Au", "Au", "Au", "Au", "Au", "Au", "Au", "Au", "Au", "Au", "Au", "Au", "Au", "Au", "Au", "Au", "Au", "Au", "Au", "Au"], "positions_angstrom": [[-6.456, 7.446, 5.5], [-0.005, 7.446, 5.5], [-3.231, 7.446, 5.5], [1.608, 4.652, 5.5], [-1.618, 4.652, 5.5], [-4.844, 10.239, 5.5], [-0.005, 1.859, 5.5], [-3.229, 9.308, 6.133], [-1.616, 6.515, 6.133], [-4.842, 6.515, 6.133], [-0.004, 3.721, 6.133], [-3.229, 3.721, 6.133], [-6.455, 9.308, 6.133], [3.222, 3.721, 6.133], [-4.843, 8.378, 6.797], [-3.23, 5.585, 6.797], [-1.618, 8.378, 6.797], [-1.618, 2.791, 6.797], [-0.005, 5.585, 6.797], [4.834, 2.791, 6.797], [1.608, 2.791, 6.797], [-3.226, 9.31, 8.118], [-1.613, 6.516, 8.118], [-4.839, 6.516, 8.118], [-0.0, 3.723, 8.118], [-3.226, 3.723, 8.118], [-6.452, 9.31, 8.118], [3.226, 3.723, 8.118], [-4.837, 8.381, 8.782], [-3.224, 5.588, 8.782], [-1.611, 8.381, 8.782], [-1.611, 2.794, 8.782], [0.002, 5.588, 8.782], [-8.062, 8.381, 8.782], [1.615, 2.794, 8.782], [-6.451, 7.45, 9.442], [0.0, 7.45, 9.442], [-3.226, 7.45, 9.442], [1.613, 4.656, 9.442], [-1.613, 4.656, 9.442], [3.226, 1.862, 9.442], [0.0, 1.862, 9.442], [-4.84, 8.38, 10.768], [-3.228, 5.586, 10.767], [-1.615, 8.379, 10.767], [-1.616, 2.792, 10.767], [-0.001, 5.586, 10.767], [-0.002, -0.002, 10.767], [1.612, 2.793, 10.768], [-6.454, 7.451, 11.444], [-0.005, 7.449, 11.441], [-3.228, 7.446, 11.441], [1.607, 4.653, 11.44], [-1.613, 4.654, 11.444], [-4.843, 10.24, 11.44], [-0.0, 1.862, 11.445], [-3.227, 9.311, 12.087], [-1.618, 6.515, 12.087], [-4.844, 6.516, 12.087], [-0.007, 3.72, 12.086], [-3.227, 3.725, 12.086], [1.605, 0.927, 12.087], [3.227, 3.725, 12.088], [-6.447, 7.44, 13.446], [0.0, 7.435, 13.433], [-3.238, 7.459, 13.436], [1.606, 4.648, 13.426], [-1.617, 4.664, 13.446], [3.213, 1.864, 13.428], [0.003, 1.863, 13.454], [-3.23, 9.303, 14.073], [-1.616, 6.508, 14.093], [-4.85, 6.521, 14.089], [-0.006, 3.72, 14.108], [-3.236, 3.726, 14.068], [1.604, 0.932, 14.109], [3.219, 3.721, 14.066], [-4.841, 8.409, 14.799], [-3.243, 5.607, 14.763], [-1.6, 8.355, 14.772], [-1.633, 2.795, 14.742], [0.023, 5.577, 14.804], [-0.006, -0.021, 14.746], [1.631, 2.809, 14.817], [-0.58, 9.674, 17.123], [-1.997, 12.137, 17.091], [-3.425, 14.616, 17.086], [-4.855, 17.083, 17.114], [1.791, 11.144, 17.149], [0.388, 13.567, 17.173], [-5.845, 13.19, 17.174], [-7.241, 15.613, 17.156], [-1.112, 7.793, 19.305], [-2.517, 10.242, 19.297], [-3.922, 12.687, 19.292], [-5.334, 15.127, 19.294], [1.312, 9.186, 19.302], [-0.107, 11.627, 19.308], [-1.522, 14.071, 19.309], [-2.932, 16.518, 19.308], [-0.613, 9.708, 21.48], [-2.025, 12.152, 21.48], [-3.436, 14.597, 21.48], [-4.847, 17.041, 21.48], [1.806, 11.105, 21.48], [0.395, 13.549, 21.48], [-5.855, 13.2, 21.48], [-7.266, 15.644, 21.48], [-1.117, 7.787, 23.53], [-2.528, 10.232, 23.53], [-3.94, 12.676, 23.53], [-5.351, 15.121, 23.53], [1.302, 9.184, 23.53], [-0.109, 11.629, 23.53], [-1.52, 14.073, 23.53], [-2.932, 16.517, 23.53]]}, "run_times": ["search of a film's placings with PET-MAD (116 atoms): 73 s on 16 vCPUs (AMD EPYC).", "r²SCAN+rVV10 relaxation of a slab, 5 runs (32 to 116 atoms): 33 to 175 s each on 16 vCPUs (AMD EPYC, Intel Xeon).", "r²SCAN+rVV10 levels of a slab (116 atoms): 80 s on 16 vCPUs (Intel Xeon)."]}